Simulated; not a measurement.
{"formula": "SiAs2", "space_group": "Pa-3", "property": "relaxed structure and ground state", "method": {"name": "revPBE+D3", "program": "dft", "in_general": "The crystal is relaxed with density functional theory in a plane-wave PAW code, using revPBE+D3, with spin. That is revPBE, a GGA functional, with the D3(BJ) correction for dispersion forces. DFT starts from a learned potential's guess (PET-MAD or PET-OMat) where that lies near the starting structure, and from the starting structure too where the guess goes far. A few collinear magnetic orders are tried wherever a moment survives, and the relaxation keeps the starting symmetry unless such an order lowers it. All this is at 0 K, for perfectly ordered crystals, without zero-point energy, spin–orbit coupling or a Hubbard U."}, "values": {"volume_Å3_per_atom": 17.63, "density_g_per_cm3": 5.59, "formation_energy_eV_per_atom": -0.048, "band_gap_eV": 0.0, "magnetic_order": "none"}, "structure": {"cell": {"a": 5.958}, "sites": [["Si", "4a", 0, 0, 0], ["As", "8c", 0.383, 0.383, 0.383]], "relaxed_in": "revPBE+D3", "starting_structure": "a calculated one from the Materials Project", "before_relaxation": {"space_group": "Pa-3", "cell": {"a": 6.104}, "sites": [["Si", "4a", 0, 0, 0], ["As", "8c", 0.3843, 0.3843, 0.3843]]}}, "notes_on_the_results": {"notes": ["Relaxed SiAs₂: space group Pa-3, 12 atoms in the primitive cell, 17.63 Å³ per atom, 5.59 g/cm³", "Neighbours: Si has 6 As at 2.49 Å [SiAs₆ octahedron, angles 85 to 95°]. As has 1 As at 2.41 Å and 3 Si at 2.49 Å.", "Formation energy: −0.048 eV per atom, from Si (space group Fd-3m) and grey As (space group R-3m).", "Magnetism: no moments survive from a start with parallel spins.", "Band gap (revPBE+D3): none, so it is a metal. Its electrons could fill whole bands, but these overlap the next by at least 0.96 eV. The density of states at the Fermi level, averaged over about 0.1 eV, is 0.17 per eV per atom."]}, "run_times": {"this_calculation": ["revPBE+D3 single point, 4 runs (12 atoms): from 5 s (54 k-points, spin-polarised) to 12 s (250 k-points, spin-polarised, light settings) on 4 vCPUs, summing to 32 s.", "revPBE+D3 relaxation (12 atoms, 250 k-points, 5 steps): 9 s on 4 vCPUs (AMD EPYC).", "revPBE+D3 single point with band energies (12 atoms, 250 k-points, bands at 69 k-points): 9 s on 4 vCPUs (AMD EPYC).", "s-dftd3, D3 dispersion energies at several volumes (12 atoms): 1 s on 4 vCPUs (AMD EPYC).", "Together these used 3.4 vCPU-minutes."]}}